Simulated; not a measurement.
{"formula": "Pt5Ag2Zn", "space_group": "I4/mmm", "property": "orbital make-up of the electronic states", "method": {"name": "r²SCAN, with Löwdin's projections of the states", "program": "our DFT code", "known_error": "In our tests on 61 crystals, our DFT code and VASP agreed within 0.05 eV on a centre and 1 point on a share nine times in ten, but another choice of orbitals often changes a share by 10 to 60% of itself, and typically moves a centre by 0.1 eV, or by 0.3 for an early metal's d and 0.7 for a metal's p."}, "notes": ["Our DFT code projects the states on free atoms' orbitals, made orthogonal by Löwdin's method, and our own script averages over energy, so counts and shares are approximate.", "A shell's centre is the mean energy of the middle 80% of its filled states, over all its element's atoms, and its marks are the means around their 10% and 90% points. Its count includes its share of the bonds, so a formally empty shell has one too.", "In our tests against measurement (in arXiv:1505.05245 and arXiv:2007.11150), r²SCAN put the d states of Zn and Cd 1.6 to 3.2 eV too high.", "Energies are from the Fermi level, and states are counted down to −12 eV, or −17 for Zn 3d. A shell may have gaps between its marks, so its centre is a mean and needn't be a level. Weight in a distant band can pull a mark far out, and the centre too.", "Densities of states are of both spins, and are converged to about 5%, except beside narrow peaks and in dips. Those at the Fermi level are averaged over about 0.1 eV, so beside a steep edge they take in its tail.", "The rest of the states lies in shells that aren't named, such as most elements' outer s, or in no orbital, as between the atoms. Most metals' empty p shells aren't projected on, so their neighbours' counts and shares take in part of that weight.", "These states are calculated without spin–orbit coupling, which would split Pt 5d."], "values": {"filled_shells": {"Pt 5d": {"electrons_per_atom": 9.1, "centre_eV": -3.1, "lower_mark_eV": -5.8, "upper_mark_eV": -0.9}, "Ag 4d": {"electrons_per_atom": 9.8, "centre_eV": -4.43, "lower_mark_eV": -5.9, "upper_mark_eV": -2.3}, "Zn 3d": {"electrons_per_atom": 10.0, "centre_eV": -7.18, "lower_mark_eV": -7.5, "upper_mark_eV": -5.8}}, "states_at_the_fermi_level_per_eV_per_atom": 0.8, "mean_states_per_eV_per_atom_in_ranges_from_the_fermi_level": {"−1.5 to 0 eV": 1.03, "−0.3 to 0 eV": 0.63, "0 to 0.3 eV": 0.64, "0 to 1.5 eV": 0.37}, "shares_at_the_fermi_level_percent": {"Pt 5d": 81, "Ag 4d": 4, "the rest": 15}, "states_at_the_fermi_level_per_eV_per_atom_of_its_element": {"Pt 5d": 1.04, "Ag 4d": 0.12, "Zn 3d": 0.011}}, "structure": {"cell": {"a": 3.963, "c": 15.758}, "sites": [["Pt", "2a", 0, 0, 0], ["Pt", "8g", 0, 0.5, 0.1175], ["Ag", "4e", 0, 0, 0.2498], ["Zn", "2b", 0, 0, 0.5]], "relaxed_in": "r²SCAN", "starting_structure": "a calculated one from the Alexandria database"}, "ground_state": {"method": "r²SCAN", "program": "our DFT code", "energy_above_hull_meV_per_atom": 42, "magnetic_order": "none"}, "notes_on_the_results": {"notes": ["Within 1.5 eV of the Fermi level the density of states, per eV and atom and averaged over about 0.1 eV, is highest (1.85) at −1.30 eV. It stays above half of that from −2.68 to −0.78 eV, which reaches beyond those 1.5 eV. Within 1.5 eV of the Fermi level it is lowest (0.23) at +1.45 eV."]}, "run_times": {"this_property": ["Our DFT code, r²SCAN single point with density of states (8 atoms, 9×9×9 k-mesh, 17×17×17 k-mesh for the density of states): 20 s on 16 vCPUs (AMD EPYC)."]}}